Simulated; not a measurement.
{"formula": "Rb2Zn3(SeO3)4", "space_group": "P2_1/c", "property": "the band gap in LAK, TASK, mTASK or HLE17, semilocal stand-ins for a hybrid", "method": {"name": "a meta-GGA made for gaps, starting from the crystal as relaxed in r²SCAN", "program": "VASP 6.6.1", "settings": {"functional": "mTASK"}, "run_in": "mTASK", "in_general": "Each meta-GGA is self-consistent on the ground state's structure and magnetic order, without spin–orbit coupling. Against measured gaps, our mean signed errors for s–p semiconductors and for insulators over 4.5 eV were: TASK +0.1 and −0.5 eV, mTASK +0.4 and +0.5, LAK −0.2 and −2.4, HLE17 −0.3 and −1.7, and r²SCAN −0.6 and −2.5. All were low for oxides with empty d shells, and TASK averaged −0.7 in oxides and fluorides. VASP gives the levels, and our own scripts find the band edges. Any check in GPAW calls Libxc through a wrapper of our own for LAK and HLE17, and makes some of its PAW files afresh."}, "values": {"band_gap_in_mTASK_in_eV": 5.74, "excess_of_the_least_direct_gap_over_the_band_gap_in_mTASK_in_eV": 0.01}, "structure": {"cell": {"a": 14.11, "b": 7.082, "c": 14.855, "beta": 94.82}, "sites": [["Rb", "4e", 0.0032, 0.1271, 0.3352], ["Rb", "4e", 0.4953, 0.6605, 0.1717], ["Zn", "4e", 0.1043, 0.1572, 0.0776], ["Zn", "4e", 0.2591, 0.1081, 0.7727], ["Zn", "4e", 0.3864, 0.118, 0.0799], ["Se", "4e", 0.1193, 0.6083, 0.404], ["Se", "4e", 0.2457, 0.5569, 0.7257], ["Se", "4e", 0.255, 0.0119, 0.5581], ["Se", "4e", 0.3841, 0.6705, 0.4064], ["O", "4e", 0.016, 0.7222, 0.3705], ["O", "4e", 0.0781, 0.0909, 0.9501], ["O", "4e", 0.1432, 0.0788, 0.5779], ["O", "4e", 0.1464, 0.532, 0.3008], ["O", "4e", 0.1752, 0.5602, 0.6268], ["O", "4e", 0.2057, 0.1396, 0.2767], ["O", "4e", 0.3005, 0.2109, 0.5146], ["O", "4e", 0.3104, 0.4956, 0.1647], ["O", "4e", 0.3547, 0.0142, 0.1972], ["O", "4e", 0.3715, 0.0458, 0.8566], ["O", "4e", 0.4067, 0.6196, 0.5176], ["O", "4e", 0.4927, 0.7427, 0.3773]], "relaxed_in": "r²SCAN", "starting_structure": "a measured one from the Crystallography Open Database"}, "notes_on_the_results": {"notes": ["Band gap in mTASK, by VASP, on the structure that r²SCAN gave: 5.74 eV, indirect, from Γ to the zone-boundary point k = (0.5, 0, 0). At their nearest, the two edges' k-points lie 0.22 Å⁻¹ apart. The least direct gap is 5.75 eV, at Γ. Here k is in the reciprocal axes of the conventional cell.", "Band gap in r²SCAN itself, by our DFT code in the ground state: 4.60 eV, indirect, from Γ to a point near k = (0.44, 0.32, 0.04)."]}, "run_times": {"this_calculation": ["VASP, mTASK ground state and band-edge search (84 atoms, 8 k-points): 94 min on 60 vCPUs (AMD EPYC)."]}}